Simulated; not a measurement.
{"formula": "MgRh2Ge2", "space_group": "P2_1/m", "property": "electric field gradients and quadrupole couplings", "method": {"name": "r²SCAN", "program": "dft", "known_error": "In our tests on 74 crystals, 83 quadrupole couplings of various elements lay typically 10% from the measured ones, and within 25% four times in five, though small ones can be far off."}, "notes": ["The gradients are for atoms at rest. Vzz is the tensor's principal value of largest size. A coupling is the size of eQVzz/h, for the isotope's tabulated quadrupole moment Q (Stone, IAEA, INDC(NDS)-0833, 2021). A site's number counts its element's sites in the structure's order."], "structure": {"cell": {"a": 4.676, "b": 4.3, "c": 8.218, "beta": 102.69}, "sites": [["Mg", "2e", 0.1691, 0.25, 0.2683], ["Rh", "2e", 0.1228, 0.25, 0.902], ["Rh", "2e", 0.7377, 0.25, 0.5266], ["Ge", "2e", 0.2833, 0.25, 0.6376], ["Ge", "2e", 0.6536, 0.25, 0.9678]], "relaxed_in": "r²SCAN", "starting_structure": "a calculated one from the Alexandria database"}, "values": {"sites": {"Mg": {"Vzz_1e21_V_per_m2": 2.41, "asymmetry": 0.46, "Vzz_axis": "at 81° to its shortest bond (to Rh)", "isotope": "25Mg", "quadrupole_coupling_size_MHz": 11.6, "highest_NQR_line_MHz": 3.34}, "Rh1": {"Vzz_1e21_V_per_m2": 2.23, "asymmetry": 0.6}, "Rh2": {"Vzz_1e21_V_per_m2": 5.11, "asymmetry": 0.7}, "Ge1": {"Vzz_1e21_V_per_m2": -9.28, "asymmetry": 0.3, "isotope": "73Ge", "quadrupole_coupling_size_MHz": 44.0, "highest_NQR_line_MHz": 7.28}, "Ge2": {"Vzz_1e21_V_per_m2": -16.6, "asymmetry": 0.63, "isotope": "73Ge", "quadrupole_coupling_size_MHz": 78.7, "highest_NQR_line_MHz": 12.7}}}, "ground_state": {"method": "r²SCAN", "program": "dft", "energy_above_hull_meV_per_atom": 73, "magnetic_order": "none"}, "notes_on_the_results": {"notes": ["At Rh1, Rh2, Ge1 and Ge2, a coarser mesh of k-points may change the gradient by up to a quarter, or by 0.04 × 10²¹ V/m² where it is small."]}, "run_times": {"this_property": ["r²SCAN single point with electric field gradients, 2 runs (10 atoms): 30 s (1,188 k-points) and 42 s (2,464 k-points) on 16 vCPUs (AMD EPYC)."]}}